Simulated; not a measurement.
{"formula": "Ba3Cr2O7", "space_group": "P-1", "property": "phonon spectrum", "method": {"name": "harmonic phonons by finite displacements in r²SCAN+U", "program": "The DFT code for the forces and phonopy 4.13 for the interpolation, with our own scripts for the force constants and sums", "known_error": "Our tests against measurement had no spectrum whose electrons changed their state."}, "notes": ["Wavevectors q are in the reciprocal axes of the conventional cell.", "The remaining notes are on the crystal's structure and ground state.", "r²SCAN+U can choose the wrong magnetic order, or give one to a crystal that really has none.", "With a U, an order of the d orbitals can distort a crystal far more than it really does."], "caution": "Some of these results are doubtful; see the notes after them.", "structure": {"cell": {"a": 4.022, "b": 7.926, "c": 10.769, "alpha": 100.82, "beta": 100.67, "gamma": 90.12}, "sites": [["Ba", "2i", 0.317, 0.1615, 0.6383], ["Ba", "2i", 0.3184, 0.6621, 0.6377], ["Ba", "2i", 0.4989, 0.2574, 0.9994], ["Cr", "2i", 0.0966, 0.5377, 0.1901], ["Cr", "2i", 0.105, 0.0358, 0.1832], ["O", "1a", 0, 0, 0], ["O", "1c", 0, 0.5, 0], ["O", "2i", 0.0927, 0.3047, 0.1862], ["O", "2i", 0.0946, 0.7981, 0.186], ["O", "2i", 0.1764, 0.0939, 0.3627], ["O", "2i", 0.1849, 0.5974, 0.3694], ["O", "2i", 0.4039, 0.4553, 0.8085], ["O", "2i", 0.4181, 0.9558, 0.8149]], "relaxed_in": "r²SCAN+U (U = 1 eV on Cr)", "starting_structure": "a guess, made by putting other elements into a structure that a learned potential had relaxed, and scaling its cell"}, "values": {"has_imaginary_modes": null, "highest_frequency_cm-1": null, "mean_frequency_cm-1": null, "zero_point_energy_meV_per_atom": null, "vibrational_entropy_J_per_K_mol_atoms": null, "isochoric_heat_capacity_J_per_K_mol_atoms": null}, "ground_state": {"method": "r²SCAN+U", "program": "dft", "energy_above_hull_meV_per_atom": 89, "magnetic_order": "antiferromagnetic"}, "notes_on_the_results": {"notes": ["The spectrum isn't settled, since shifts of the atoms by about 0.003 Å changed the energy or the moments by more than harmonic forces allow.", "So the following numbers, which the forces give all the same, don't count as values. They may be far off, and show neither that the crystal is stable nor that it would distort. They were found by frozen waves at 8 distinct wavevectors, interpolated by phonopy from a superlattice that is at least 8 Å across. The lowest mode is 775i cm⁻¹ at q = (1/2, 1/2, 0).", "At Γ the optical modes are at 157i, 78, 79, 96, 97, 102, 103, 105, 107, 111, 113, 116, 124, 127, 148, 156, 169, 176, 178, 182, 187, 202, 204, 207, 217, 232, 237, 240, 244, 253, 262, 266, 271, 280, 293, 301, 304, 320, 322, 323, 326, 335, 335, 341, 346, 357, 363, 384, 394, 401, 406, 407, 421, 428, 435, 437, 452, 453, 463, 465, 470, 485, 485, 494, 498, 560, 598, 637 and 671 cm⁻¹. The whole spectrum's top is 776 cm⁻¹.", "On the zone's boundary, where a wave doubles the cell, the lowest mode at each point is 775i cm⁻¹ at q = (1/2, 1/2, 0), 536i cm⁻¹ at q = (1/2, 1/2, 1/2), 494i cm⁻¹ at q = (0, 0, 1/2), 153i cm⁻¹ at q = (1/2, 0, 1/2), 146i cm⁻¹ at q = (1/2, 0, 0), 105i cm⁻¹ at q = (0, 1/2, 0) and 26i cm⁻¹ at q = (0, 1/2, 1/2).", "With every imaginary mode, which is 3.0% of all, taken as a real one of the same size, the sums over the zone give a mean frequency of 298 cm⁻¹, a zero-point energy of 55.5 meV per atom, and at 298 K an entropy of 22.8 and a heat capacity of 20.5 J/(K·mol of atoms).", "The remaining notes are on the crystal's structure and ground state.", "The crystal's relaxation began in space group I4/mmm with 12 atoms in the primitive cell, and didn't keep that symmetry.", "The pattern of the opposed spins is in doubt, since the order that was lowest in rougher runs seems to lack a change of structure by which the ground state gained.", "Against the structure on which the magnetic orders were first compared, the lowest one's relaxation strains the crystal by up to 1.5% and shifts atoms by up to 0.10 Å.", "In our tests on oxides of tetravalent or pentavalent Cr, so narrow a gap in r²SCAN with a U was typically a quarter of HSE06's. So it may be several times too narrow, though the only one that we could set against measurement was too wide."]}, "run_times": {"this_property": ["r²SCAN+U single point, 340 runs (spin-polarised): from 1.8 min (48 atoms, 96 k-points) to 12 min (96 atoms, 48 k-points) on 16 vCPUs (AMD EPYC), summing to 36 h.", "PBEsol+U single point, 13 runs (48 atoms, spin-polarised): from 17 s (18 k-points) to 3.9 min (96 k-points) on 16 vCPUs (AMD EPYC), summing to 13 min.", "PBEsol+U search for the lowest filling of the orbitals, 2 runs (48 atoms, 4 k-points, spin-polarised, light settings): 7.2 to 8.8 min each on 4 vCPUs (AMD EPYC).", "PBEsol+U relaxation, 4 runs (48 atoms, spin-polarised): from 85 s (32 k-points, 2 steps) to 4.9 min (32 k-points, 7 steps) on 16 vCPUs (AMD EPYC), summing to 13 min.", "PBEsol+U single point with band energies, 2 runs (48 atoms, 75 k-points, spin-polarised): 3.0 min (bands at 53 k-points) and 3.7 min (bands at 129 k-points) on 16 vCPUs (AMD EPYC).", "phonopy, phonon spectrum and thermal properties from given force constants (24 atoms): 3 s on 4 vCPUs (AMD EPYC).", "Together these used 587 vCPU-hours."]}}